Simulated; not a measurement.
{"formula": "KBaCrS4", "space_group": "P2_1/m", "property": "band gap", "method": {"name": "HSE06, without phonons or spin–orbit coupling", "program": "dft", "known_error": "In our tests on 44 magnetic insulators of 3d metals, HSE06 missed the measured gap, mostly an edge of absorption, by 0.7 eV on average, and was usually too wide."}, "notes": ["HSE06 can open a false gap in a magnetic chalcogenide, pnictide or intermetallic compound of V, Cr, Fe, Co or Ni that is really a metal, or make a real gap far too wide: in one of our tests three times the measured one.", "The remaining notes are on the crystal's structure and ground state.", "Without a U, r²SCAN+rVV10 can turn an insulating sulfide or selenide with moments into a metal, as r²SCAN did GaV₄S₈ in our tests, though most such metals had no gap in HSE06 either.", "r²SCAN+rVV10 can give a metal moments that are too large, or that the real one lacks, and can choose the wrong order."], "values": {"band_gap_eV": 0.92, "gap_type": "direct", "valence_top_at": "Γ", "conduction_bottom_at": "Γ", "least_direct_gap_eV": 0.92}, "structure": {"cell": {"a": 6.587, "b": 6.569, "c": 9.041, "beta": 108.92}, "sites": [["K", "2e", 0.1743, 0.25, 0.4113], ["Ba", "2e", 0.2787, 0.25, 0.967], ["Cr", "2e", 0.6753, 0.25, 0.7756], ["S", "2e", 0.8302, 0.25, 0.0264], ["S", "2e", 0.8972, 0.25, 0.6527], ["S", "4f", 0.4721, 0.5048, 0.7209]], "relaxed_in": "r²SCAN+rVV10", "starting_structure": "a calculated one from the Alexandria database"}, "ground_state": {"method": "r²SCAN+rVV10", "program": "dft", "energy_above_hull_meV_per_atom": 95, "band_gap_eV": 0.0, "magnetic_order": "ferromagnetic"}, "notes_on_the_results": {"notes": ["Both edges belong to the majority spin.", "The structure was relaxed as a metal's, since r²SCAN+rVV10 leaves it no gap."]}, "run_times": {"this_property": ["HSE06 single point with band energies, 2 runs (14 atoms, 48 k-points, spin-polarised): 1.8 min (bands at 13 k-points) and 2.2 min (bands at 5 k-points) on 16 vCPUs (Intel Xeon).", "HSE06 single point with band energies (14 atoms, 48 k-points, bands at 13 k-points, spin-polarised): 69 s on 32 vCPUs (Intel Xeon).", "PBEsol+U single point, 4 runs (14 atoms, 12 k-points, spin-polarised): 11 to 18 s each on 4 vCPUs (Intel Xeon), summing to 56 s.", "PBEsol+U search for the lowest filling of the orbitals (14 atoms, 12 k-points, spin-polarised, light settings): 5.0 min on 4 vCPUs (Intel Xeon).", "Together these used 2.1 vCPU-hours."]}}